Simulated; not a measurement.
{"formula": "CaMg2Bi2", "space_group": "P-3m1", "property": "relaxed structure and ground state", "method": {"name": "HSEsol", "program": "dft", "in_general": "The crystal is relaxed with density functional theory in a plane-wave PAW code, using HSEsol, a hybrid of PBEsol with a quarter of exact exchange at short range, with spin. DFT starts from a learned potential's guess (PET-MAD or PET-OMat) where that lies near the starting structure, and from the starting structure too where the guess goes far. A few collinear magnetic orders are tried wherever a moment survives, and the relaxation keeps the starting symmetry unless such an order lowers it. All this is at 0 K, for perfectly ordered crystals, without zero-point energy, spin–orbit coupling, a Hubbard U or long-range dispersion forces. Here r²SCAN relaxes each crystal first and searches its magnetic orders. HSEsol then relaxes it again on a coarser k-mesh, and its energy is corrected to the usual mesh by the change that r²SCAN shows between the two. In HSE06, where we tested it, that leaves an error of about 2 meV per atom in an insulator, and up to 20 in a metal. Where both functionals give a crystal no moments and a gap of over 0.15 eV, and r²SCAN shows that the coarser mesh displaces its structure, that is corrected in the same way.", "caveats": ["Spin–orbit coupling, which is left out, may narrow or close this gap. In our tests on 266 insulators with bismuth, pooled over methods from PBE and r²SCAN to hybrids and G₀W₀, it took 0.45 eV off the gap in the median, and up to 1.7.", "HSEsol keeps HSE06's screening length, which HSE06's authors chose partly by its agreement with 13 solids' measured band gaps, and this crystal may have been among them."]}, "structure": {"cell": {"a": 4.719, "c": 7.614}, "sites": [["Ca", "1a", 0, 0, 0], ["Mg", "2d", "1/3", "2/3", 0.3707], ["Bi", "2d", "1/3", "2/3", 0.7597]], "relaxed_in": "HSEsol", "starting_structure": "a measured one from the Crystallography Open Database", "before_relaxation": {"space_group": "P-3m1", "cell": {"a": 4.724, "c": 7.651}, "sites": [["Ca", "1a", 0, 0, 0], ["Mg", "2d", "1/3", "2/3", 0.3699], ["Bi", "2d", "1/3", "2/3", 0.7587]]}}, "values": {"volume_Å3_per_atom": 29.37, "density_g_per_cm3": 5.73, "formation_energy_eV_per_atom": -0.694, "band_gap_eV": 1.11, "least_direct_gap_eV": 1.11, "magnetic_order": "none"}, "measured": ["Measured at 173 K: a = 4.724 Å and c = 7.651 Å (May et al., Inorganic Chemistry, 2011; COD 4326718). The relaxed volume is 0.7% smaller. In the measured cell, the relaxed fractional coordinates put every atom within 0.01 Å of its measured place."], "notes_on_the_results": {"notes": ["Relaxed CaMg₂Bi₂: space group P-3m1, 5 atoms in the primitive cell, 29.37 Å³ per atom, 5.73 g/cm³", "Neighbours: Ca has 6 Bi at 3.28 Å [octahedron]. Mg has 4 Bi (3 at 2.90 and 1 at 2.96 Å) and 3 Mg at 3.36 Å. Bi has 4 Mg (3 at 2.90 and 1 at 2.96 Å) and 3 Ca at 3.28 Å. The shortest Ca–Mg distance is 3.92 Å.", "Formation energy: −0.694 eV per atom, from fcc Ca (space group Fm-3m), hcp Mg (space group P6_3/mmc) and rhombohedral Bi (space group R-3m).", "Magnetism: no moments.", "r²SCAN had relaxed the crystal to 30.12 Å³ per atom.", "Band gap (HSEsol): 1.11 eV, direct, at Γ. Spin–orbit coupling, which is left out, may narrow or close this gap. In our tests on 266 insulators with bismuth, pooled over methods from PBE and r²SCAN to hybrids and G₀W₀, it took 0.45 eV off the gap in the median, and up to 1.7. On this structure r²SCAN's gap is 1.05 eV, from Γ to M, and its least direct gap is 1.22 eV."]}, "run_times": {"this_calculation": ["r²SCAN single point, 4 runs (5 atoms): from 4 s (36 k-points) to 7 s (288 k-points) on 4 vCPUs (Intel Xeon), summing to 22 s.", "r²SCAN relaxation (5 atoms, 75 k-points, 4 steps): 6 s on 4 vCPUs (Intel Xeon).", "HSEsol relaxation (5 atoms, 36 k-points, 4 steps): 39 s on 16 vCPUs (AMD EPYC).", "r²SCAN single point with band energies, 2 runs (5 atoms, 75 k-points): 4 s (bands at 25 k-points) and 7 s (bands at 68 k-points) on 4 vCPUs (Intel Xeon).", "HSEsol single point (5 atoms, 144 k-points): 23 s on 16 vCPUs (Intel Xeon).", "Together these used 19 vCPU-minutes."]}}